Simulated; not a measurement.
{"formula": "TiCr4Al", "space_group": "F-43m", "property": "optical response and colour of a metal", "method": {"name": "r²SCAN", "program": "dft", "known_error": "In our tests on 21 metals, its reflectance near 633 nm missed the measured one by 4 percentage points in the median, but by 19 to 28 in copper, TiN and AuAl₂, and in an earlier test by 38 in VN."}, "notes": ["The spectrum is that of independent particles, without local fields or spin–orbit coupling. The free electrons' damping isn't calculated, but taken as 0.1 eV. The transitions between bands are smeared by 0.1 eV, and their lifetimes, which would smooth peaks and dips, are left out.", "A reflectance is a flat surface's at normal incidence, and the colour is that of its mirror reflection in daylight. They and ε are means over polarisations. The film is free-standing and has that mean ε, and the sunlight is AM1.5G. The sphere is far smaller than the wavelength, and a value for a range is a mean over photon energy. The dip is the lowest clear local minimum from 390 to 750 nm, and its place is only rough.", "The lowest plasmon is taken as the first energy at which ε₁ rises through zero with an ε₂ under 2, or under 5 if that zero is sharp. The strongest peak of energy loss can lie far higher. Over 8 eV ε₁ often grazes zero, so the plasmon can be many eV wide, and another zero could have counted. Its energy hasn't been tested against measurement.", "The remaining notes are on the crystal's structure and ground state.", "r²SCAN puts the magnetic metals Cr, Fe and Co too low in energy beside many of their compounds, so one that has been made can seem unstable, most of all where that element is among its competing phases."], "structure": {"cell": {"a": 6.766}, "sites": [["Ti", "4a", 0, 0, 0], ["Cr", "16e", 0.6242, 0.6242, 0.6242], ["Al", "4c", 0.25, 0.25, 0.25]], "relaxed_in": "r²SCAN", "starting_structure": "a calculated one from the Alexandria database"}, "values": {"unscreened_plasma_energy_of_free_electrons_eV": 4.09, "lowest_plasmon_eV": 20.06, "interband_onset_eV": null, "reflectance_percent": {"450 nm": 57, "550 nm": 67, "633 nm": 64, "650 nm": 65}, "permittivity_at_633_nm": {"ε1": -3.4, "ε2": 35}, "dip_in_reflectance": {"wavelength_nm": 430, "reflectance_percent": 55}, "interband_ε2": {"0.5 eV": 84, "0.75 eV": 58, "1 eV": 50, "1.25 eV": 58, "1.5 eV": 51, "2 eV": 36, "3 eV": 21, "5 eV": 11}, "plasmonic_quality_−ε1/ε2_at_633_nm": 0.1, "colour_CIELAB": {"L*": 85, "a*": -5, "b*": 7, "C*": 8}, "sunlight_absorbed_by_an_opaque_piece_percent": 34, "daylight_through_a_10_nm_film_percent": 12, "absorption_of_a_small_sphere_in_water_um2_per_um3": {"400 to 700 nm": 11, "700 to 1350 nm": 2.7}, "mean_interband_ε2_from_800_to_2500_nm": 57}, "ground_state": {"method": "r²SCAN", "program": "dft", "energy_above_hull_meV_per_atom": 271, "magnetic_order": "none"}, "notes_on_the_results": {"notes": ["The mean ε₁ first rises through zero at 0.71 eV, but with an ε₂ of 64 that is too damped to count as a plasmon. The lowest zero that is sharp, or has little loss, is the plasmon at 20.06 eV.", "Up to 8 eV, the mean ε₂ of the transitions between bands has a local peak of 6.4 at 7.2 eV. It is already over 1 at 0.3 eV, the lowest energy that is looked at, so no onset is given. A clear window, in which it stays under 1 just above the plasmon, is looked for only where the plasmon lies under 5 eV.", "The absorption of a small sphere of it in water has no strong, clear peak between 0.5 and 5 eV, but rises to 44 μm² per μm³ by 5 eV. The sphere's plasmon needs ε₁ near −3.5 and a small ε₂."]}, "run_times": {"this_property": ["r²SCAN single point with independent-particle optics (6 atoms, 9×9×9 k-mesh, 89 bands, k·p interpolation between the k-points): 38 s on 4 vCPUs (AMD EPYC)."]}}